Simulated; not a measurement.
{"formula": "Sb2Se3", "space_group": "Pnma", "property": "point defect", "of": {"defect": "Er on Sb's site", "site": ["Sb", "4c", 0.0339, 0.25, 0.2383]}, "method": {"name": "HSE06 supercell at one k-point, with the atoms held where r²SCAN+rVV10 left them after a search in PBEsol, and corrected for its size, with the 4f electrons of Er held in the core, as many as Er³⁺ has", "program": "VASP 6.6.1, with our DFT code for the band gap and the permittivities, and pydefect 0.10.1 for the correction", "known_error": "This sort of defect wasn't checked systematically, but donors' levels deeper than 0.1 eV were 0.3 eV from measured ones on average, and anion vacancies' 0.5 eV; any level at which the 4f shell of Er gains or loses an electron is missing, and so is any charge that needs one; it binds localised holes less deeply than our study in r²SCAN, by up to 2 eV in the widest gaps."}, "notes": ["Charges from +2 to −2 were calculated, in a supercell of 60 atoms whose images lie 11.5 Å apart. There, at one mean-value k-point, away from Γ, VASP relaxed 18 defect structures with PBEsol, and then, with r²SCAN+rVV10, the best at each charge that the defect held. A relaxation stops, often at its first step in the second functional, once it is predicted to gain under 4 meV more in the first or 8 meV in the second, and that gain is counted. One that runs out of steps may have up to 50 meV left. The size correction (after Kumagai and Oba) uses a static permittivity of 11.5 to 16.3 by axis. Of two sites it is on the one that is lowest at a charge of 0, by 0.25 eV in PBEsol. Its other charges were started only there, and on another site its levels may differ.", "An electron that might trap itself beside it wasn't sought. Only the nearest neighbours are listed, so longer bonds may be left out.", "The remaining notes are on the crystal's structure and ground state.", "A crystal with this formula and space group has been made, but this one began from another, predicted structure, and needn't have the same arrangement of atoms.", "Without spin–orbit coupling, a narrow gap in r²SCAN+rVV10 of a compound of Sb, Te, Hg or Tl can be too wide as well as too narrow."], "caution": "Some of these results are doubtful; see the notes after them.", "values": {"host_band_gap_eV": 0.89, "stable_charges": [0], "transition_levels": []}, "structure": {"cell": {"a": 12.557, "b": 3.818, "c": 12.446}, "sites": [["Sb", "4c", 0.0339, 0.25, 0.2383], ["Sb", "4c", 0.2453, 0.25, 0.442], ["Se", "4c", 0.1109, 0.25, 0.961], ["Se", "4c", 0.2403, 0.25, 0.2336], ["Se", "4c", 0.485, 0.25, 0.8837]], "relaxed_in": "r²SCAN+rVV10", "starting_structure": "a calculated one from the Alexandria database"}, "ground_state": {"method": "r²SCAN+rVV10", "program": "our DFT code", "energy_above_hull_meV_per_atom": 67, "magnetic_order": "none"}, "notes_on_the_results": {"notes": ["The perfect crystal gains by a distortion that a defect or a carrier set off in another calculation, so it is probably unstable at 0 K, and these numbers are for the undistorted form.", "VASP then ran HSE06 on five of the defect's structures and on the perfect cell, with the atoms held. Those are the states that were stable in r²SCAN or might become so, and the hybrid hasn't tested any other charge. The valence-band top is the perfect cell's highest level, moved by r²SCAN's step from its k-point to the true top, and the gap of 0.9 eV is HSE06's by our DFT code. These values leave out spin–orbit coupling, which narrows the ground state's gap by 0.07 eV.", "The defect is neutral at every Fermi level, with no level found in the gap. No positive state was found to be stable in the gap (though the crossing (+2/0) lies only 0.03 eV inside the valence band). No negative state was found to be stable in the gap (though the crossing (0/−2) lies only 0.24 eV inside the conduction band).", "Counting from the valence-band top, the study from r²SCAN+rVV10's energies, in the same gap, has (+1/0) at 0.10 eV. That study's energy at a charge of +1 isn't plain r²SCAN's, whose self-interaction tends to spread a carrier. The trapped hole's energy is taken from its orbital, as calculated in the same structure without that carrier.", "At a charge of 0, it has 6 Se at 2.74 to 3.07 Å, where Sb had 3 Se at 2.59 to 2.64 Å, and lies 0.6 Å off the site.", "At a charge of −2 at least one starting structure didn't settle, or rearranged the whole cell, and is left out. The 4f electrons of Er are held in the core, so any band edge, level or trapping that they would bring is left out.", "The remaining notes are on the crystal's structure and ground state.", "The crystal lies 67 meV per atom above another structure of this formula, a measured one (COD 1537807) in space group Pnma too but with its atoms arranged differently."]}, "run_times": {"this_property": ["Our DFT code, r²SCAN single point (20 atoms, 20 k-points): 20 s on 4 vCPUs (AMD EPYC).", "Our DFT code, r²SCAN single point (20 atoms, 90 k-points): 13 s on 16 vCPUs (AMD EPYC).", "Our DFT code, r²SCAN single point with band energies (20 atoms, 40 k-points, bands at 74 k-points): 32 s on 16 vCPUs (AMD EPYC).", "Our DFT code, r²SCAN single point with band energies, 2 runs (20 atoms, bands at 4 k-points): 17 s (32 k-points) and 30 s (40 k-points) on 4 vCPUs (AMD EPYC).", "Our DFT code, HSE06 single point with band energies (20 atoms, 32 k-points, bands at 1 k-point): 3.0 min on 32 vCPUs (AMD EPYC).", "Our DFT code, r²SCAN DFPT Γ-point phonons, permittivity and Born charges with their ground state (20 atoms, 90 k-points, further k-points of its own for the field's response): 4.6 min on 16 vCPUs (Intel Xeon).", "pydefect, finite-size charge corrections, 26 runs: 2 to 3 s each on 4 vCPUs, summing to 58 s.", "Its runs, timed or not, include those on the perfect crystal, and the semilocal search for the defect's structures."]}}